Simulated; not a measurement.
{"material": "amorphous Si₄₄Se₅₆", "family": "selector and phase-change alloys", "design": {"base": "Se", "second": "Si", "second_percent": 44, "third": null, "third_percent": 0, "fourth": null, "fourth_percent": 0}, "nominal_atomic_percent": {"Se": 56.0, "Si": 44.0}, "method": "A learned potential (a NEP) cooled 6 melts of about 100 atoms (starting temperature 1200 K) at 0.7 K/ps, under 0.3 GPa, and another, PET-MAD, annealed them. r²SCAN+rVV10 then relaxed each glass's atoms and volume at 0 K. The melts were cooled under a load, which was chosen to bring six trial glasses near their measured densities. So fast a quench leaves more disorder than a real glass has, and the composition may really crystallise or unmix. VASP then calculated the cells in r²SCAN+rVV10 at one k-point, without spin. A cell counts as relaxed if no force is over 0.15 eV/Å. A learned potential proposes how the ions follow a strain or a field, and directions in which it slides are pinned. That can leave one cell's modulus a fifth too high. The moduli are Voigt's averages, an upper bound. Neighbours are counted within 0.4 Å of the sum of their covalent radii but not across four-membered rings, and their means are over the atoms. The mean bond length averages each kind of bond's median. The formation energy is from the elements' crystals and molecules, whose runs had their own cutoff and k-meshes, with no correction. The electrons' responses are plain r²SCAN's. The spectrum is of independent electrons on a finer mesh, with the empty bands raised by HSE06's shift. Tauc's line is fitted where α is 100,000 to 400,000 per cm. The index is at 1550 nm, from that spectrum alone. The index leaves out the defects' absorption, below the Tauc gap or under 0.25 eV in r²SCAN. A nearly gapless cell's index can be a fifth from the others'.", "check_against_measurements": {"summary": "Against measurements on chalcogenide films and glasses, this method's mean error, and its root-mean-square error in a change, were: density 3% low and 4% (32 cases, and 1 with no value); Young's modulus 14% low and 20% (32 cases); index 7% high and 11% (18 cases); dielectric constant κ 4% high and 24% (8 cases, and 2 with no value); Tauc gap 22% low and 29% (27 cases). Over amorphous materials of all sorts, they were 1% high and 2% for 50 bond lengths, and 1% high and 13% for 53 coordination numbers. Between like materials the Tauc gap did no better than predicting no change. There were too few cases to judge dielectric constant κ. No formation energy or thermal conductivity was compared.", "properties": {"density": {"bar": "met", "least_change_taken_as_resolved": "10%"}, "Young's modulus": {"bar": "missed, with an error in a change of 20%, against a bar of 13% and 44% for predicting no change", "least_change_taken_as_resolved": "22%"}, "refractive index": {"bar": "missed, with an error in a change of 11%, against a bar of 3.5% and 22% for predicting no change", "least_change_taken_as_resolved": "13%"}, "mean bond length": {"bar": "missed, with an error in a change of 2.7% among films, against a bar of 2% and 22% for predicting no change", "least_change_taken_as_resolved": "4%"}, "mean coordination number": {"bar": "missed, with an error in a change of 13% (15% among films), against a bar of 10% and 69% for predicting no change", "least_change_taken_as_resolved": "17%"}}, "failed": {"Tauc gap, between like materials": "an error in a change of 29%, against a bar of 9% and 24% for predicting no change"}}, "remarks": ["Tauc's line is fitted to the cells' mean r²SCAN spectrum of independent electrons, raised by that much, where α is 100,000 to 400,000 cm⁻¹."], "density_g_per_cm3": {"mean": 3.191, "standard_error": 0.085, "cells": 6}, "youngs_modulus_gpa": {"mean": 23.245, "standard_error": 2.486, "cells": 6}, "refractive_index": {"mean": 2.333, "standard_error": 0.056, "cells": 4}, "static_dielectric_constant": {"mean": 6.974, "standard_error": 0.471, "cells": 4}, "tauc_gap_ev": {"mean": 2.205, "standard_error": 0.054, "cells": 4}, "mean_coordination": {"mean": 2.883, "standard_error": 0.003, "cells": 6}, "mean_bond_length_angstrom": {"mean": 2.31, "standard_error": 0.001, "cells": 6}, "formation_energy_ev_per_atom": {"mean": -0.291, "standard_error": 0.002, "cells": 6}, "reuss_lower_bound_on_youngs_modulus_gpa": 20.935, "neighbours": {"Se": {"Si": {"number": 2.024, "median_distance_angstrom": 2.296}}, "Si": {"Se": {"number": 2.576, "median_distance_angstrom": 2.296}, "Si": {"number": 1.402, "median_distance_angstrom": 2.359}}}, "spectrum": {"note": "Near and below the gap it includes the defect states that so fast a quench leaves.", "photon_energy_ev": [1.2, 1.7, 2.2, 2.7, 3.2, 3.7, 4.2, 4.7, 5.2], "epsilon_2": [0.11, 0.342, 0.501, 1.132, 2.175, 3.637, 5.095, 6.261, 7.403]}, "notes_on_the_results": {"remarks": ["HSE06's highest filled and lowest empty levels at Γ, which may be a defect's, lie 0.94, 1.37, 1.03, 1.84 eV apart in the cells. It puts the six levels on each side of the gap 0.52 eV further apart, on average, than r²SCAN does.", "The cells' own indices are 2.424, 2.179, 2.310, 2.412, and those cells' mean density is 3.190 g/cm³."]}, "run_times": ["melt and quench on a learned NEP in LAMMPS, and an anneal on PET-MAD-S 1.6, 6 runs (100 atoms): 1,025 to 1,618 s each on 4 vCPUs (AMD EPYC).", "r²SCAN+rVV10 relaxation in VASP, 6 runs (100 atoms): 520 to 2,048 s each on 16 vCPUs (AMD EPYC, Intel Xeon).", "r²SCAN response to a field in VASP, 4 runs (100 atoms): 1,579 to 2,584 s each on 16 vCPUs (AMD EPYC, Intel Xeon).", "r²SCAN+rVV10 force constants in VASP, 4 runs (100 atoms): 513 to 902 s each on 16 vCPUs (AMD EPYC, Intel Xeon).", "r²SCAN+rVV10 elastic constants in VASP, 6 runs (100 atoms): 1,045 to 1,796 s each on 16 vCPUs (AMD EPYC, Intel Xeon).", "HSE06 levels in VASP, 4 runs (100 atoms): 82 to 238 s each on 16 vCPUs (AMD EPYC, Intel Xeon).", "r²SCAN optical spectrum in VASP, 4 runs (100 atoms): 443 to 926 s each on 16 vCPUs (AMD EPYC, Intel Xeon)."]}